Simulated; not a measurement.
{"formula": "La5InS8", "space_group": "I-4", "property": "lattice thermal conductivity", "of": {"temperature_K": 300}, "method": {"name": "the phonons' Boltzmann equation with three-phonon, four-phonon and isotope scattering, and wave-like tunnelling between branches, on forces from r²SCAN", "program": "The DFT code, phono3py 4.13 and FourPhonon 1.3, with our own scripts for the force constants", "known_error": "In our test of r²SCAN near 300 K on 44 crystals that are bonded in three dimensions, it lay typically 13% above single crystals' measured values and 50% above polycrystals', and one in ten was off by a factor of 2."}, "notes": ["The crystal is taken as perfectly ordered, and any mixing of its elements on one kind of site, as in a solid solution, would usually lower the conductivity, and greatly if their masses differ widely.", "The conductivity is a mean over directions, for the perfect lattice as it is at 0 K, whether or not that survives to this temperature.", "The force constants were fitted to the forces in 100 randomly displaced supercells, with Born charges found by perturbation theory with r²SCAN.", "The strongest bonds set the cubic forces' share, which says little of a loosely held atom.", "The carriers' medians are weighted by the heat that each mode carries, and that of the free path needn't be the product of the other two. These medians follow whichever modes still carry the heat, so more scattering can raise them.", "Branches are counted from the lowest at each wavevector.", "The phonons' mesh has 686 wavevectors, and a listed mode's share of the heat is that of all its equivalent wavevectors together. The modes nearest Γ also stand for the longer waves that the mesh misses, so their shares, and those of the lowest frequencies, depend on the mesh.", "Tunnelling between branches is in the conductivity, and is left out of the shares of the heat and of the medians.", "An element's sites are numbered in the order in which the structure lists them.", "Wavevectors q are in the reciprocal axes of the conventional cell."], "values": {"conductivity_W_per_m_K": 1.1, "conductivity_by_axis_W_per_m_K": {"a": 1.1, "b": 1.1, "c": 1.2}, "isotopically_pure_conductivity_W_per_m_K": 1.1, "conductivity_in_100_nm_grains_W_per_m_K": 0.91, "frequency_below_which_heat_is_carried_in_100_nm_grains_cm-1": {"50%": 39, "90%": 124}, "percent_of_heat_by_the_lowest_three_branches_in_100_nm_grains": 70, "lattice_thermal_diffusivity_mm2_per_s": 0.71, "isochoric_heat_capacity_MJ_per_m3_K": 1.6, "heat_carriers": {"median_free_path_nm": 21, "median_speed_km_per_s": 2.2, "median_lifetime_ps": 8.9, "percent_of_heat_capacity_that_carries_half_the_heat": 0.47}, "frequency_below_which_heat_is_carried_cm-1": {"50%": 34, "90%": 106}, "percent_of_heat_by_frequency_cm-1": {"0 to 20": 16, "20 to 40": 48, "40 to 60": 13, "60 to 80": 6, "80 to 100": 5, "100 to 120": 4, "120 to 140": 2, "140 to 160": 1, "over 160": 4}, "percent_of_heat_by_branch": {"1": 26, "2": 28, "3": 24, "4": 1, "5": 0, "6": 1, "7 to 42": 21}, "modes_that_carry_the_most_heat": [{"branch": 3, "at": "q = (1/7, 0, 1/7)", "equivalent_wavevectors": 8, "frequency_cm-1": 35, "speed_km_per_s": 4.3, "lifetime_ps": 14, "percent_of_heat": 6.2}, {"branch": 3, "at": "q = (1/7, 0, 0)", "equivalent_wavevectors": 4, "frequency_cm-1": 26, "speed_km_per_s": 4.6, "lifetime_ps": 15, "percent_of_heat": 4.7}, {"branch": 2, "at": "q = (1/7, 0, 0)", "equivalent_wavevectors": 4, "frequency_cm-1": 12, "speed_km_per_s": 2.3, "lifetime_ps": 58, "percent_of_heat": 4.4}, {"branch": 3, "at": "q = (0, 0, 1/7)", "equivalent_wavevectors": 2, "frequency_cm-1": 27, "speed_km_per_s": 4.8, "lifetime_ps": 21, "percent_of_heat": 3.6}, {"branch": 3, "at": "q = (1/7, 1/7, 1/7)", "equivalent_wavevectors": 8, "frequency_cm-1": 40, "speed_km_per_s": 3.9, "lifetime_ps": 9.0, "percent_of_heat": 3.0}, {"branch": 1, "at": "q = (1/7, 0, 1/7)", "equivalent_wavevectors": 8, "frequency_cm-1": 16, "speed_km_per_s": 2.2, "lifetime_ps": 24, "percent_of_heat": 2.9}, {"branch": 2, "at": "q = (1/7, 0, 1/7)", "equivalent_wavevectors": 8, "frequency_cm-1": 22, "speed_km_per_s": 2.6, "lifetime_ps": 15, "percent_of_heat": 2.6}, {"branch": 1, "at": "q = (0, 0, 1/7)", "equivalent_wavevectors": 2, "frequency_cm-1": 13, "speed_km_per_s": 2.3, "lifetime_ps": 57, "percent_of_heat": 2.2}], "heat_capacity_weighted_anharmonic_linewidth_percent_of_frequency": 3.3, "cubic_forces_at_classical_thermal_displacements_percent_of_harmonic": 16, "four_phonon_percent_of_heat_carrying_phonons_scattering": 9, "tunnelling_percent_of_conductivity": 21}, "structure": {"cell": {"a": 8.864, "c": 8.732}, "sites": [["La", "2a", 0, 0, 0], ["La", "8g", 0.1342, 0.248, 0.6198], ["In", "2c", 0, 0.5, 0.25], ["S", "8g", 0.0745, 0.3166, 0.9371], ["S", "8g", 0.0768, 0.1645, 0.3015]], "relaxed_in": "r²SCAN", "starting_structure": "a calculated one from the Alexandria database"}, "ground_state": {"method": "r²SCAN", "program": "dft", "energy_above_hull_meV_per_atom": 38, "magnetic_order": "none"}, "notes_on_the_results": {"notes": ["The conductivity would be 8% higher without four-phonon scattering, and unchanged in the relaxation-time approximation.", "Our own correction for the longest sound waves, which phono3py's mesh samples poorly, gives 13% of the conductivity.", "The grains' walls are taken to scatter every phonon. The conductivity in grains includes 0.24 W/(m K) of tunnelling, which was calculated again with the walls' scattering added to the modes' widths.", "Tunnelling isn't calculated again for the mean values without four-phonon scattering and with one isotope of each element, but is held at 0.24 W/(m K).", "By the fitted force constants, the lowest optical mode at Γ is 56 cm⁻¹, moving the atoms mostly along c, with 72% of its kinetic energy on In and 24% on La (22% on La2); and the lowest mode of the waves that double the cell, at q = (1/2, 0, 1/2), is 44 cm⁻¹, moving the atoms mostly perpendicular to c, with 68% of its kinetic energy on La (60% on La2), 19% on In and 13% on S. A mode can be low because its atoms are heavy, so these shares needn't show which atom is held most loosely.", "A separate calculation of its harmonic spectrum, by frozen waves, found no imaginary mode at its own wavevectors.", "The remaining notes are on the crystal's structure and ground state.", "At its size, the gap in r²SCAN is typically 20 to 40% too narrow, by our tests, and can be under half the real one."]}, "run_times": {"this_property": ["Drawing of randomly displaced supercells: 2 s on 4 vCPUs (Intel Xeon).", "r²SCAN single point, 104 runs: from 10 s (56 atoms, 2×2×2 k-mesh) to 39 s (70 atoms, 12 k-points) on 16 vCPUs, summing to 34 min.", "r²SCAN DFPT permittivity and Born charges with their ground state (14 atoms, 4×4×4 k-mesh, further k-points of its own for the field's response): 19 s on 16 vCPUs (AMD EPYC).", "phono3py and FourPhonon, phonon Boltzmann transport with three-phonon scattering and randomly sampled four-phonon processes, after a fit of force constants to given forces (14 atoms, 686 three-phonon q-points): 5.3 min on 16 vCPUs (AMD EPYC).", "Together these used 10 vCPU-hours."]}}